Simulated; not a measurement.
{"formula": "Mg5CdO6", "space_group": "C2/m", "property": "orbital make-up of the electronic states", "method": {"name": "r²SCAN, with Löwdin's projections of the states", "program": "our DFT code", "known_error": "In our tests on 61 crystals, our DFT code and VASP agreed within 0.05 eV on a centre and 1 point on a share nine times in ten, but another choice of orbitals often changes a share by 10 to 60% of itself, and typically moves a centre by 0.1 eV, or by 0.3 for an early metal's d and 0.7 for a metal's p."}, "notes": ["Our DFT code projects the states on free atoms' orbitals, made orthogonal by Löwdin's method, and our own script averages over energy, so counts and shares are approximate.", "A shell's centre is the mean energy of the middle 80% of its filled states, over all its element's atoms, and its marks are the means around their 10% and 90% points. Its count includes its share of the bonds, so a formally empty shell has one too.", "What a shell has below the lowest energy that is counted, as in the 2s bands of N, O and F, is left out, so its count can be short.", "In our tests against measurement (in arXiv:1505.05245 and arXiv:2007.11150), r²SCAN put the d states of Zn and Cd 1.6 to 3.2 eV too high.", "Energies are from the valence-band top, and states are counted down to −12 eV, or −17 for Cd 4d. A shell may have gaps between its marks, so its centre is a mean and needn't be a level. Weight in a distant band can pull a mark far out, and the centre too.", "The shares of the highest filled and the lowest empty state are means over any states that are degenerate with them. Those within 0.3 eV can differ, since a flatter band nearby can outweigh that state.", "The remaining notes are on the crystal's structure and ground state.", "The gap in r²SCAN is typically 20 to 30% too narrow, by our tests."], "caution": "Some of these results are doubtful; see the notes after them.", "values": {"filled_shells": {"Cd 4d": {"electrons_per_atom": 9.9, "centre_eV": -6.67, "lower_mark_eV": -6.9, "upper_mark_eV": -4.2}, "O 2p": {"electrons_per_atom": 5.5, "centre_eV": -2.23, "lower_mark_eV": -4.3, "upper_mark_eV": -0.7}}, "shares_within_0.3_eV_of_the_valence_band_top_percent": {"O 2p": 88, "Cd 4d": 10, "the rest": 2}, "shares_within_0.3_eV_of_the_conduction_band_bottom_percent": {"O 2p": 9, "the rest": 91}, "shares_of_the_highest_filled_state_percent": {"O 2p": 89, "Cd 4d": 10, "the rest": 1}, "shares_of_the_lowest_empty_state_percent": {"O 2p": 6, "the rest": 94}}, "structure": {"cell": {"a": 5.284, "b": 9.145, "c": 5.275, "beta": 109.63}, "sites": [["Mg", "2a", 0, 0, 0], ["Mg", "4g", 0, 0.3331, 0], ["Mg", "4h", 0, 0.1675, 0.5], ["Cd", "2d", 0, 0.5, 0.5], ["O", "4i", 0.2371, 0, 0.7657], ["O", "8j", 0.2373, 0.1761, 0.2434]], "relaxed_in": "r²SCAN", "starting_structure": "a calculated one from the Alexandria database"}, "ground_state": {"method": "r²SCAN", "program": "our DFT code", "energy_above_hull_meV_per_atom": 55, "magnetic_order": "none"}, "notes_on_the_results": {"notes": ["The rest of the states lies in shells that aren't named, such as most elements' outer s, or in no orbital, as between the atoms. At the conduction-band bottom it is so large that the named shells are a poor description. Most metals' empty p shells aren't projected on, so their neighbours' counts and shares take in part of that weight."]}, "run_times": {"this_property": ["Our DFT code, r²SCAN single point with density of states (12 atoms, 180 k-points, 1,859-point k-mesh for the density of states): 19 s on 16 vCPUs (Intel Xeon)."]}}